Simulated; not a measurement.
{"step": "Mo(NH2)(PF3)5* → Mo(PF3)5* + NH2*", "face": "β-Mo₂N(001)", "about": "Part of a network of reactions for the thermal atomic layer deposition of Mo2N on itself. The slab was cut from the crystal at rev-vdW-DF2's lattice (a = 4.244, c = 7.987 Å), and is 10.3 Å thick, with its lowest 67% of atoms held and Mo and N outermost. In rev-vdW-DF2 it had the lowest surface energy of 12 endings with the film's own formula, of 8 low-index faces that aren't polar, each in its smallest cell. In rev-vdW-DF2's tests of this slab with Cl, CO and an adatom, a finer k-mesh than the energies' moved an energy of adsorption by up to 0.03 eV (1.3%), a wider cell (where the site was the same) by 0.01 eV (0.4%), and more held layers by 0.01 eV (0.6%), where the percentages are of those energies' mean size. In rev-vdW-DF2 3.5% of the bulk crystal's phonon modes are imaginary, down to 125i cm⁻¹, so it may distort, though this slab didn't. By that functional's static energies this ending would take up more N wherever the film is stable, so a lone fragment here binds to a face that would probably be partly covered. Vibrations are taken on a rigid slab, so by the reduced mass the stretch of a bond to one of its N, other than H's, can be a quarter or more too low. The film is taken to be this form of the crystal, though it may grow in another, or be amorphous.", "method": "Plane-wave PAW DFT in our DFT code. rev-vdW-DF2 made the structures and vibrations, from starts that learned potentials proposed, and r²SCAN+rVV10, optB88-vdW and RPBE are single points on those structures. optB88-vdW is close kin to rev-vdW-DF2, so their agreement shows little, and RPBE has no dispersion, so it binds large fragments too weakly. A star marks what is adsorbed. Each fragment is alone in its cell on a clean face, where a film that grows is crowded and rough. Energies are electronic, with no zero-point energy unless they say so. The slab is Mo108N54, with its lowest 108 atoms held, in a cell of 1.62 nm² by 30 Å, with a dipole correction. Its k-mesh is 2×2 shifted for structures and 2×2 shifted for energies, which are extrapolated from a Gaussian smearing of 0.2 eV. Each energy had a search for lower electronic states. rev-vdW-DF2's also tested for a magnet, and the other methods have spin only where it found one. Wavenumbers are with the slab held still, so by the reduced mass the stretch of a bond to one of its atoms is too low, by up to about half where that atom is much the lighter. Reactants and products are each at their lowest found, and apart, from runs that aren't among those timed here. Atoms count as bonded within 1.22 times the sum of their covalent radii plus 0.1 Å, and hollows of different stacking aren't told apart.", "search": "The learned potential PET-MAD began 18 scans and 40 guesses with the bonds half made, and refined the lowest, which it also tried at 24 other places. Another learned potential climbed from 32 copies of the lowest tops. DFT tried 1 of the lowest paths, and a lower one may exist. Moves between sites and conformers are taken to be faster than the step. One calculator jumped between all these structures, which is the likely cause of any warning on its trajectory's energy.", "known_errors": ["Against 15 barriers of small molecules on Ru, Rh, Ir and NiAl, derived from measurements (three are those of functionals that match molecular beams, one of them RPBE), the mean absolute error was 0.41 eV (46% of the mean size) in rev-vdW-DF2, 0.50 (55%) in r²SCAN+rVV10, 0.35 (39%) in optB88-vdW and 0.16 (18%) in RPBE. On average rev-vdW-DF2 put the 7 from the gas 0.56 eV (77%) too low, the 5 splittings on the surface 0.29 eV (31%) too low and the 3 recombinations 0.28 eV (22%) too high. In rev-vdW-DF2, 29 differences between them of over 0.2 eV (0.87 on average) were 58% off, and 86% had the right sign. So rev-vdW-DF2 missed our pass mark (0.2 eV and 25%, with differences under 50% off and 85% right in sign). RPBE met it. Trends between faces are barely tested. No measured case had a halogen, a precursor or a large ligand, or was on Mo or a silicide.", "In all 26 whole reactions that were checked against tabulated enthalpies (of metal halides, carbonyls and RuO₄), all four methods put the way from the gaseous precursor to the film too far uphill, by a mean 1.6 to 1.9 eV a molecule (47% to 57% of the mean size). Their spread doesn't show this error, and how it's shared among the steps is unknown.", "A random 162 steps were searched again on PET-MAD alone, about three times as hard and from another seed. In rev-vdW-DF2 its top was over 0.1 eV lower (about 14% of a typical barrier) in 24, and that much higher in 11. Only 10 of the lower ones were converged saddles that lead to the products, and those were at most 0.5 eV lower.", "As a test of the program alone, VASP made r²SCAN+rVV10 single points on the same structures for 1099 steps of smaller fragments without spin. Its barriers differed from our DFT code's by a mean 0.004 eV (0.6% of their mean size), and by at most 0.03."], "outcome": "The top is a saddle that was converged on DFT's forces, with a negative curvature along its mode. DFT relaxations from its two sides gave the structures before and after it. Those could stop at 0.05 eV/Å, so either may be a shelf and no true minimum.", "top_above_the_reactants_eV": {"r²SCAN+rVV10": 0.47, "optB88-vdW": 0.55, "RPBE": 0.77}, "reaction_energy_eV": {"rev-vdW-DF2": -1.38, "r²SCAN+rVV10": -1.66, "optB88-vdW": -1.33, "RPBE": -0.39, "range": "1.27 eV, 107% of their mean size (0.33 eV without RPBE)", "signs": "agree"}, "rates": {"about": "By transition-state theory, at kT/h over the highest in free energy of the top and the two sides, with no tunnelling, diffusion or count of equivalent paths. Where two fragments meet, a constant is per site, and is to be multiplied by both coverages. The adsorbate's atoms vibrate harmonically on a rigid slab, with imaginary modes and those under 50 cm⁻¹ raised to that, which understates the entropy of what is loosely bound.", "°C": [200, 300, 400], "forward": {"rev-vdW-DF2_zero_point_change_to_the_top_eV": -0.03, "rev-vdW-DF2_prefactor_over_the_top_at_300_°C_per_s": "2.4e+12", "log10_rate_constant_per_s": {"rev-vdW-DF2": [7.2, 8.2, 8.8], "r²SCAN+rVV10": [7.6, 8.5, 9.1], "optB88-vdW": [6.8, 7.8, 8.5], "RPBE": [4.5, 5.9, 6.9], "range": [3.1, 2.6, 2.2], "range_without_RPBE": [0.8, 0.7, 0.6]}}, "backward": {"rev-vdW-DF2_zero_point_change_to_the_top_eV": -0.02, "rev-vdW-DF2_prefactor_over_the_top_at_300_°C_per_s": "1.5e+14", "log10_rate_constant_per_s": {"rev-vdW-DF2": [-5.8, -2.3, 0.2], "r²SCAN+rVV10": [-8.4, -4.4, -1.6], "optB88-vdW": [-5.7, -2.2, 0.3], "RPBE": [2.0, 4.2, 5.7], "range": [10.4, 8.6, 7.3], "range_without_RPBE": [2.7, 2.2, 1.9]}}}, "in_rev-vdW-DF2": {"apart": {"Mo(NH2)(PF3)5*": "F to 1 Mo (×3); N to 1 Mo", "Mo(PF3)5*": "Mo to 2 Mo; F to 1 Mo (×4)", "NH2*": "N to 2 Mo"}, "along_the_path": {"before": {"eV_against_the_top_on_the_structures_mesh": -0.52, "parting_Mo1–N22_Å": 2.32, "bonded": "F to 1 Mo (×2); N to 1 Mo"}, "top": {"eV_against_the_top_on_the_structures_mesh": 0.0, "parting_Mo1–N22_Å": 2.81, "bonded": "F to 1 Mo (×2); N to 2 Mo"}, "after": {"eV_against_the_top_on_the_structures_mesh": -2.65, "parting_Mo1–N22_Å": 4.24, "bonded": "Mo to 1 Mo; F to 1 Mo (×5); P to 2 Mo; N to 2 Mo"}}, "at_the_top": {"bonds_to_the_slab_Å": {"F2–Mo(s)": [2.43], "F21–Mo(s)": [2.41], "N22–Mo(s)": [2.19, 2.33]}, "own_bonds_Å": {"Mo1–P3": 2.33, "F2–P3": 1.64, "P3–F4": 1.61, "P3–F5": 1.58, "Mo1–P7": 2.27, "F6–P7": 1.59, "P7–F8": 1.59, "P7–F9": 1.59, "Mo1–P11": 2.38, "F10–P11": 1.6, "P11–F12": 1.57, "P11–F13": 1.58, "Mo1–P15": 2.37, "F14–P15": 1.6, "P15–F16": 1.58, "P15–F17": 1.58, "Mo1–P19": 2.33, "F18–P19": 1.6, "P19–F20": 1.58, "P19–F21": 1.63}, "bader_charge_e": -0.99, "bader_charges_e": {"Mo1": 0.64, "F2": -0.82, "P3": 2.08, "F4": -0.82, "F5": -0.78, "F6": -0.79, "P7": 2.21, "F8": -0.79, "F9": -0.79, "F10": -0.8, "P11": 2.22, "F12": -0.79, "F13": -0.79, "F14": -0.81, "P15": 2.22, "F16": -0.79, "F17": -0.79, "F18": -0.81, "P19": 2.11, "F20": -0.79, "F21": -0.82, "N22": -1.22}, "work_function_eV": {"clean": 4.16, "with_it": 4.52}, "d_band_centre_of_the_bonded_atoms_when_clean_eV": -0.29, "largest_move_of_a_slab_atom_Å": 0.15, "wavenumbers_cm-1": "221i 16 19 23 27 32 42 45 52 55 71 76 79 87 91 95 113 113 121 169 180 183 189 194 200 205 205 208 216 218 221 224 304 308 310 321 340 345 353 354 361 373 375 389 394 403 464 467 478 484 505 572 633 641 659 717 733 740 767 781 788 791 796 806 822 824 839 848 876 1454 3341 3457", "structure_Å": "Mo1 0.00 0.00 3.66; F2 -2.32 -2.05 2.07; P3 -1.00 -2.01 3.04; F4 -0.23 -3.25 2.36; F5 -1.69 -2.89 4.16; F6 0.82 -2.38 5.88; P7 0.39 -0.86 5.72; F8 1.53 -0.25 6.64; F9 -0.75 -0.88 6.82; F10 -3.14 1.50 3.58; P11 -2.12 0.67 4.49; F12 -2.20 1.60 5.76; F13 -3.14 -0.43 4.97; F14 1.00 3.32 3.36; P15 0.98 2.05 4.34; F16 2.51 2.08 4.71; F17 0.44 2.80 5.61; F18 3.32 0.17 2.54; P19 2.14 -0.75 3.10; F20 3.03 -1.43 4.22; F21 2.35 -1.98 2.05; N22 -0.83 1.56 1.48; H23 -0.34 2.36 1.89; H24 -1.69 1.38 2.01; Mo(s) -2.24 -1.96 -0.36; Mo(s) 2.03 -1.92 -0.35; Mo(s) -2.11 2.29 -0.33; Mo(s) -0.15 0.28 -0.16"}}, "notes": ["Whatever has over nine atoms other than H is in a wider cell than the rest. Each energy is taken against its own cell's clean slab.", "Past the top further bonds part, to give Mo(PF2)(PF3)4* + NH2* + F*, so the path doesn't end at the equation's products, and any backward rate follows only from detailed balance."], "run_times": ["a search for a fragment's poses with the learned potential PET-MAD (186 atoms): 2,679 s on 16 vCPUs (AMD EPYC).", "a search for a step's saddles with the learned potential PET-MAD (186 atoms): 3,723 s on 16 vCPUs (AMD EPYC).", "rev-vdW-DF2 search for a saddle and its ends in our DFT code, with the learned potential PET-MAD choosing the steps, 2 runs (186 atoms): 1,786 to 5,968 s each on 16 vCPUs (Intel Xeon).", "rev-vdW-DF2 relaxation of a slab in our DFT code (162 atoms): 446 s on 16 vCPUs (Intel Xeon).", "rev-vdW-DF2 single point on a slab in our DFT code, with a search for lower electronic states, 3 runs (162 to 186 atoms): 199 to 1,078 s each on 16 vCPUs (AMD EPYC, Intel Xeon).", "r²SCAN+rVV10 single point on a slab in our DFT code, with a search for lower electronic states, 2 runs (162 to 186 atoms): 519 to 856 s each on 16 vCPUs (Intel Xeon).", "optB88-vdW single point on a slab in our DFT code, with a search for lower electronic states, 2 runs (162 to 186 atoms): 121 to 160 s each on 16 vCPUs (AMD EPYC).", "RPBE single point on a slab in our DFT code, with a search for lower electronic states, 2 runs (162 to 186 atoms): 101 to 454 s each on 16 vCPUs (Intel Xeon).", "searches for saddles and their ends with a learned potential, and not DFT (186 atoms): 42 s on one shared H100.", "rev-vdW-DF2 force constants of an adsorbate by finite differences in our DFT code, 4 runs (186 atoms): 1,926 to 4,329 s each on 16 vCPUs (AMD EPYC, Intel Xeon)."]}